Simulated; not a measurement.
{"formula": "Tl2AgCu2F7", "space_group": "I4/mmm", "property": "magnetic ground state among collinear orders", "method": {"name": "r²SCAN+U (U = 3 eV on Cu)", "program": "dft", "known_error": "It can choose the wrong order, or give one to a crystal that really has none, and on three antiferromagnets of divalent Cu in our tests, r²SCAN with a U made the strongest coupling 1.3 to 1.9 times the measured one. Its competing phases and elements may have used any of our builds. Put on one zero, their energies agreed within 0.13 meV per atom in nine of ten, but about one magnetic run in fifty ended in another state."}, "notes": ["The moments are spins alone, and a site's is that within a sphere whose radius is about 0.4 of its atom's shortest bond.", "A label such as F2 counts that element's sites, in the structure's order.", "The values with spin–orbit coupling rest on a further run, with no atom moved and the spins started along c. All the others leave it out.", "In our tests on five chlorides and bromides, the gap in r²SCAN with a U was up to 1.5 eV too narrow. We have tested no fluoride, whose gap may be several eV too narrow.", "Where Cu is beyond divalent, the gap and the moments can be false: r²SCAN with a U gave both to LaCuO₃, whose films are paramagnetic metals (Wang et al., arXiv:2504.07369, 2025)."], "caution": "Some of these results are doubtful; see the notes after them.", "values": {"magnetic_order": "antiferromagnetic", "kind_of_order_is_decided_in_this_method": true, "net_moment_μB_per_formula_unit": 0.0, "site_moments_μB": {"Cu": [0.79, -0.79], "F2": [0.06, -0.06]}, "with_spin_orbit": {"sizes_of_spin_moments_μB": {"Cu": 0.79}}, "without_it_on_the_same_k_points": {"sizes_of_spin_moments_μB": {"Cu": 0.79}}, "list_of_orders": [{"order": "the ground state's order (spins opposed in all of the Cu–Cu pairs at 3.78 Å, all at 4.14 Å and half at 7.33 Å)", "energy_meV_per_magnetic_atom": -28}, {"order": "spins opposed in all of the Cu–Cu pairs at 3.78 Å, half at 4.14 Å and half at 7.33 Å", "energy_meV_per_magnetic_atom": -27}, {"order": "spins opposed in all of the Cu–Cu pairs at 3.78 Å, none at 4.14 Å and none at 7.33 Å", "energy_meV_per_magnetic_atom": -24}, {"order": "spins opposed in all of the Cu–Cu pairs at 3.78 Å, none at 4.14 Å and all at 7.33 Å", "energy_meV_per_magnetic_atom": -24}, {"order": "parallel spins", "energy_meV_per_magnetic_atom": 0}]}, "structure": {"cell": {"a": 4.143, "c": 20.964}, "sites": [["Tl", "4e", 0, 0, 0.1787], ["Ag", "2a", 0, 0, 0], ["Cu", "4e", 0, 0, 0.4102], ["F", "2b", 0, 0, 0.5], ["F", "4e", 0, 0, 0.3206], ["F", "8g", 0, 0.5, 0.0862]], "relaxed_in": "r²SCAN+U (U = 3 eV on Cu)", "starting_structure": "a calculated one from the Alexandria database"}, "ground_state": {"method": "r²SCAN+U", "program": "dft", "energy_above_hull_meV_per_atom": 37}, "notes_on_the_results": {"notes": ["By their coarse meshes of k-points, the list's energies can be several meV off.", "Spins are opposed in all of the Cu–Cu pairs at 3.76 Å and in all at 4.14 Å. The pairs that F bridges at over 140° are Cu–F–Cu at 3.76 Å (180°) and 4.14 Å (176°), all opposed.", "This is the lowest state found from nine collinear starts. The list's distances and energies, per Cu, are from rougher runs with fewer k-points, on the structure relaxed from parallel spins. With the two compared states relaxed and with the full k-points, this state lies 29 meV per Cu below parallel spins. The list leaves out further states, from −5.4 up.", "The electrons with a U may settle in several states, and this is the lowest that a search found in this cell."]}}